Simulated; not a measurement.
{"step": "SiH3OCH(CH3)2* → SiH2OCH(CH3)2* + H*", "face": "C54-TiSi₂(111)", "about": "Part of a network of reactions for the thermal atomic layer deposition of TiSi2 on itself. The slab was cut from the crystal at rev-vdW-DF2's lattice (a = 4.805, b = 8.267, c = 8.541 Å), and is 6.9 Å thick, with its lowest 42% of atoms held and Si outermost. In rev-vdW-DF2 it had the lowest surface energy of 26 endings of 9 low-index faces that aren't polar, each in its smallest cell, at chemical potentials midway between those of the film's equilibria with its two neighbouring solids. In rev-vdW-DF2's tests of this slab with Cl, CO and an adatom, a finer k-mesh than the energies' moved an energy of adsorption by up to 0.01 eV (1.1%), a wider cell (where the site was the same) by 0.006 eV (0.5%), and more held layers by 0.04 eV (3.5%), where the percentages are of those energies' mean size. The film is taken to be this form of the crystal, though it may grow in another, or be amorphous.", "method": "Plane-wave PAW DFT in our DFT code. rev-vdW-DF2 made the structures and vibrations, from starts that learned potentials proposed, and r²SCAN+rVV10, optB88-vdW and RPBE are single points on those structures. optB88-vdW is close kin to rev-vdW-DF2, so their agreement shows little, and RPBE has no dispersion, so it binds large fragments too weakly. A star marks what is adsorbed. Each fragment is alone in its cell on a clean face, where a film that grows is crowded and rough. Energies are electronic, with no zero-point energy unless they say so. The slab is Ti24Si48, with its lowest 30 atoms held, in a cell of 1.36 nm² by 25 Å, with a dipole correction. Its k-mesh is 2×2 shifted for structures and 3×3 for energies, which are extrapolated from a Gaussian smearing of 0.2 eV. Each energy had a search for lower electronic states. rev-vdW-DF2's also tested for a magnet, and the other methods have spin only where it found one. Wavenumbers are with the slab held still, so by the reduced mass the stretch of a bond to one of its atoms is too low, by up to about half where that atom is much the lighter. Reactants and products are each at their lowest found, and apart, from runs that aren't among those timed here. For a metal complex that any cycle doses, a whole silane, H2, O2, O3 and N2O, that is only among the forms in which it lands from the gas. Free molecules and solids were relaxed in rev-vdW-DF2 too, in cells and meshes of their own, and each method has one cutoff for them and the slab. Atoms count as bonded within 1.22 times the sum of their covalent radii plus 0.1 Å, and hollows of different stacking aren't told apart.", "search": "The learned potential PET-MAD began 18 scans and 40 guesses with the bonds half made, and refined the lowest, which it also tried at 24 other places. Another learned potential climbed from 32 copies of the lowest tops. DFT tried 3 of the lowest paths, and a lower one may exist. Moves between sites and conformers are taken to be faster than the step. One calculator jumped between all these structures, which is the likely cause of any warning on its trajectory's energy.", "known_errors": ["Against 15 barriers of small molecules on Ru, Rh, Ir and NiAl, derived from measurements (three are those of functionals that match molecular beams, one of them RPBE), the mean absolute error was 0.41 eV (46% of the mean size) in rev-vdW-DF2, 0.50 (55%) in r²SCAN+rVV10, 0.35 (39%) in optB88-vdW and 0.16 (18%) in RPBE. On average rev-vdW-DF2 put the 7 from the gas 0.56 eV (77%) too low, the 5 splittings on the surface 0.29 eV (31%) too low and the 3 recombinations 0.28 eV (22%) too high. In rev-vdW-DF2, 29 differences between them of over 0.2 eV (0.87 on average) were 58% off, and 86% had the right sign. So rev-vdW-DF2 missed our pass mark (0.2 eV and 25%, with differences under 50% off and 85% right in sign). RPBE met it. Trends between faces are barely tested. No measured case had a halogen, a precursor or a large ligand, or was on Mo or a silicide.", "A random 162 steps were searched again on PET-MAD alone, about three times as hard and from another seed. In rev-vdW-DF2 its top was over 0.1 eV lower (about 14% of a typical barrier) in 24, and that much higher in 11. Only 10 of the lower ones were converged saddles that lead to the products, and those were at most 0.5 eV lower.", "As a test of the program alone, VASP made r²SCAN+rVV10 single points on the same structures for 1099 steps of smaller fragments without spin. Its barriers differed from our DFT code's by a mean 0.004 eV (0.6% of their mean size), and by at most 0.03."], "outcome": "The top is a saddle that was converged on DFT's forces, with a negative curvature along its mode. DFT relaxations from its two sides gave the structures before and after it. Those could stop at 0.05 eV/Å, so either may be a shelf and no true minimum.", "top_above_the_reactants_eV": {"rev-vdW-DF2": 0.12, "r²SCAN+rVV10": 0.11, "optB88-vdW": 0.13, "RPBE": 0.14, "range": "0.03 eV, 24% of their mean size (0.02 eV without RPBE)"}, "top_above_the_free_molecule_eV": {"rev-vdW-DF2": -0.59, "r²SCAN+rVV10": -0.64, "optB88-vdW": -0.59, "RPBE": 0.35, "range": "0.99 eV, 182% of their mean size (0.05 eV without RPBE)", "signs": "differ, but only by RPBE's"}, "reaction_energy_eV": {"rev-vdW-DF2": -0.52, "r²SCAN+rVV10": -0.52, "optB88-vdW": -0.48, "RPBE": -0.44, "range": "0.08 eV, 16% of their mean size (0.04 eV without RPBE)", "signs": "agree"}, "rates": {"about": "By transition-state theory, at kT/h over the highest in free energy of the top and the two sides, with no tunnelling, diffusion or count of equivalent paths. Where two fragments meet, a constant is per site, and is to be multiplied by both coverages. The adsorbate's atoms vibrate harmonically on a rigid slab, with imaginary modes and those under 50 cm⁻¹ raised to that, which understates the entropy of what is loosely bound.", "°C": [200, 300, 400], "forward": {"rev-vdW-DF2_zero_point_change_to_the_top_eV": -0.04, "rev-vdW-DF2_prefactor_over_the_top_at_300_°C_per_s": "1.9e+12", "log10_rate_constant_per_s": {"rev-vdW-DF2": [11.4, 11.6, 11.7], "r²SCAN+rVV10": [11.5, 11.6, 11.7], "optB88-vdW": [11.2, 11.4, 11.6], "RPBE": [11.2, 11.4, 11.6], "range": [0.3, 0.2, 0.1], "range_without_RPBE": [0.3, 0.2, 0.1]}}, "backward": {"rev-vdW-DF2_zero_point_change_to_the_top_eV": 0.0, "rev-vdW-DF2_prefactor_over_the_top_at_300_°C_per_s": "7.9e+12", "log10_rate_constant_per_s": {"rev-vdW-DF2": [6.1, 7.3, 8.1], "r²SCAN+rVV10": [6.2, 7.4, 8.2], "optB88-vdW": [6.3, 7.5, 8.3], "RPBE": [6.8, 7.9, 8.6], "range": [0.7, 0.6, 0.5], "range_without_RPBE": [0.2, 0.2, 0.2]}}, "from_the_gas": {"about": "Of an ideal gas that is trapped at every collision, and then either leaves or takes this step, on 15 sites a nm².", "collisions_per_site_and_s_at_10_Pa": [8500.0, 7700.0, 7100.0], "log10_chance_per_collision": {"rev-vdW-DF2": [-0.1, -0.4, -0.8], "r²SCAN+rVV10": [0.0, -0.2, -0.6], "optB88-vdW": [-0.1, -0.4, -0.8], "RPBE": [-9.2, -8.4, -7.9], "range": [9.2, 8.2, 7.3], "range_without_RPBE": [0.1, 0.2, 0.2]}}}, "in_rev-vdW-DF2": {"apart": {"SiH3OCH(CH3)2*": "Si to 1 Ti; H to 1 Ti", "SiH2OCH(CH3)2*": "O to 1 Si; Si to 1 Si and 1 Ti", "H*": "H to 1 Si and 1 Ti"}, "along_the_path": {"before": {"eV_against_the_top_on_the_structures_mesh": -0.12, "parting_Si12–H13_Å": 1.6, "bonded": "Si to 1 Ti; H to 1 Ti"}, "top": {"eV_against_the_top_on_the_structures_mesh": 0.0, "parting_Si12–H13_Å": 2.64, "bonded": "Si to 1 Si and 1 Ti; H to 1 Si and 1 Ti"}, "after": {"eV_against_the_top_on_the_structures_mesh": -0.04, "parting_Si12–H13_Å": 2.98, "bonded": "Si to 1 Si; H to 1 Si and 1 Ti"}}, "at_the_top": {"bonds_to_the_slab_Å": {"Si12–Si(s)": [2.51], "Si12–Ti(s)": [3.07], "H13–Si(s)": [1.64], "H13–Ti(s)": [1.91]}, "own_bonds_Å": {"C1–C5": 1.52, "C5–C7": 1.52, "C5–O11": 1.45, "O11–Si12": 1.66, "Si12–H14": 1.5, "Si12–H15": 1.49}, "bader_charge_e": -0.57, "bader_charges_e": {"C1": 0.02, "C5": 0.48, "C7": 0.03, "O11": -1.34, "Si12": 2.14}, "work_function_eV": {"clean": 4.68, "with_it": 4.56}, "d_band_centre_of_the_bonded_atoms_when_clean_eV": 1.13, "largest_move_of_a_slab_atom_Å": 0.11, "wavenumbers_cm-1": "54i 38 44 66 81 92 175 226 242 265 332 390 425 455 506 663 710 758 859 900 904 917 989 1077 1092 1127 1157 1316 1327 1350 1365 1383 1424 1429 1438 1451 2104 2143 2846 2936 2943 3004 3011 3015 3017", "structure_Å": "C1 0.00 0.00 3.39; H2 -0.17 0.18 4.47; H3 0.32 0.94 2.93; H4 0.82 -0.72 3.28; C5 -1.26 -0.54 2.75; H6 -1.07 -0.72 1.67; C7 -1.74 -1.85 3.37; H8 -1.97 -1.70 4.43; H9 -0.97 -2.62 3.27; H10 -2.65 -2.20 2.86; O11 -2.34 0.41 2.87; Si12 -2.56 1.76 1.93; H13 -0.40 1.41 0.46; H14 -1.56 2.81 2.29; H15 -3.93 2.27 2.25; Ti(s) -1.51 2.10 -0.93; Si(s) -3.17 0.35 -0.05; Si(s) 0.41 0.55 -0.69"}}, "notes": ["SiH3OCH(CH3)2* is taken as it lands from the gas, with no full bond from its Si to the slab. A form with one may be much lower, and may be the one in which it lands on another face.", "In RPBE the reactant lies above the free molecule at this structure, so that method's rates here mean little."], "run_times": ["a search for a fragment's poses with the learned potential PET-MAD (87 atoms): 1,570 s on 16 vCPUs (Intel Xeon).", "a search for a step's saddles with the learned potential PET-MAD (87 atoms): 941 s on 16 vCPUs (AMD EPYC).", "rev-vdW-DF2 search for a saddle and its ends in our DFT code, with the learned potential PET-MAD choosing the steps (87 atoms): 610 s on 16 vCPUs (AMD EPYC).", "rev-vdW-DF2 relaxation of a slab in our DFT code (72 atoms): 25 s on 16 vCPUs (AMD EPYC).", "rev-vdW-DF2 single point on a slab in our DFT code, with a search for lower electronic states, 3 runs (72 to 87 atoms): 14 to 932 s each on 16 vCPUs (AMD EPYC, Intel Xeon).", "r²SCAN+rVV10 single point on a slab in our DFT code, with a search for lower electronic states, 2 runs (72 to 87 atoms): 85 to 257 s each on 16 vCPUs (AMD EPYC).", "optB88-vdW single point on a slab in our DFT code, with a search for lower electronic states, 2 runs (72 to 87 atoms): 27 to 45 s each on 16 vCPUs (AMD EPYC).", "RPBE single point on a slab in our DFT code, with a search for lower electronic states, 2 runs (72 to 87 atoms): 19 to 57 s each on 16 vCPUs (AMD EPYC, Intel Xeon).", "searches for saddles and their ends with a learned potential, and not DFT (87 atoms): 22 s on one shared H100.", "rev-vdW-DF2 force constants of an adsorbate by finite differences in our DFT code, 3 runs (87 atoms): 371 to 896 s each on 16 vCPUs (AMD EPYC, Intel Xeon)."]}